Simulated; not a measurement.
{"material": "amorphous HfO₂", "defect": "P in place of O", "method": "These results are calculated by density functional theory, in the hybrid HSE06 unless a key names another functional. The film is modelled by 6 periodic cells, with no surface, which were chosen from 12 for a low energy and a wide gap. First the learned potential PET-MAD-S 1.6 quenched them from the melt at about 70 K/ps, with springs to keep hot anions from pairing. r²SCAN then aged each by keeping whichever of over 100 local disturbances lowered it, and r²SCAN+rVV10 relaxed it to zero stress. Plain r²SCAN then relaxed its atoms once more. Each site is a random O atom of a cell. The film only relaxes about the defect, and isn't melted or annealed with it, so an impurity that was there during growth may be bonded otherwise. Our plane-wave PAW DFT code relaxed each charge at fixed volume and spin, first in r²SCAN (500 eV) from distorted starts and from the neighbouring charges' structures, and then in HSE06 (450 eV) from the best of those, at Γ. Spin–orbit coupling and zero-point motion are left out. Charged cells have Kumagai and Oba's correction, and vertical levels that of Gake et al., both in our own code, with the film's dielectric constants from perturbation theory in r²SCAN, at Γ in one to three of its cells.", "known_error": "In our tests, mostly on vacancies, H and main-group guests in oxides and nitrides, a site's thermodynamic level in HSE06 moved by 0.05 eV in VASP at the same structures (root mean square), by 0.2 in a cell four times as large, and by 0.2 with 60% more starts, which moved a mean of six sites by 0.1. Most hardly moved, and a few by 1 eV or more. Those starts moved HSE06's vertical levels by 0.4 eV, and formation energies in both HSE06 and r²SCAN by 0.2, apart from two sites in Si₃N₄. Where we compared them, HSE06's gaps of such cells lay from about 1.5 eV under measured ones (SiO₂ and AlN) to about 1 over (Nb₂O₅), so whether a level near an edge is in a real film's gap isn't settled.", "check_against_measurements": "In HSE06, eleven vertical levels in amorphous oxides were 0.9 eV from measured absorption, photoemission and detrapping energies (root mean square), which misses our bar of 0.6, though an absorption also has the attraction that these leave out. The error in a change was 1.2 eV, against 2.1 for predicting none. HSE06's thermodynamic levels in two silicate glasses failed against redox potentials in melts: under 80% of pairs were in order, and changes were worse than predicting none. A melt compensates each charge and these cells don't, and the errors follow the defect's charge, by about 1 eV for each unit.", "definitions": "A level is the Fermi level at which two relaxed charges are equal in energy, whatever barrier lies between them. A vertical level keeps the atoms of its first charge, and has no attraction between electron and hole. Each method's edges are its own highest filled and lowest empty levels of the same cell with nothing added. They can be tail states, and they and the film's own traps can lie on the miscoordinated atoms that a fast quench leaves. U is the level at which a charge gains an electron less that at which it loses one. It is given only at sites where every carrier is on or beside the defect, so its mean needn't be the difference of the mean levels. A carrier counts as spread if under about half of it lies in a sphere of 15 atoms' volume. So small a cell can't hold a shallow, hydrogen-like state. A state with no unpaired electron is spin-restricted. Each method has its own state of each charge, which is the lowest that it found, except that one with a spread carrier has to be 0.7 eV lower to count, and one with a carrier trapped elsewhere 0.5 eV. Charges that weren't tried can be lower, as the film itself can trap further carriers. A bond is any contact within 0.45 Å of the covalent radii's sum that no third atom bridges at over 80°. Formation energies have the Fermi level at the method's own valence edge, and exchange atoms with black P and O₂ molecules. They leave out what the glass itself gained, where undoing the defect shows a gain. An atom's spin or share is that in its Voronoi cell.", "charges_tried": ["+1", "0", "−1"], "site": "4 of 6", "place_angstrom": [2.91, 1.73, 6.24], "bonds_of_the_O_that_was_there_in_r2scan": "Hf at 1.94, Hf at 2.09, Hf at 2.27 Å", "the_host_cells_atoms_by_number_of_bonds_in_r2scan": {"Hf": {"5": 1, "6": 12, "7": 23}, "O": {"2": 1, "3": 48, "4": 23}}, "structure_before_relaxing_made_from_the_r2scan_host": {"lattice_angstrom": [[10.731, 0.354, -0.204], [0.352, 11.184, -0.263], [-0.196, -0.263, 11.079]], "positions_angstrom": {"Hf1": [8.15, 4.39, 10.36], "Hf2": [6.52, 8.17, 0.96], "Hf3": [5.05, 9.75, 4.28], "Hf4": [5.68, 4.62, 1.51], "Hf5": [9.13, 2.59, 6.93], "Hf6": [9.93, 0.0, 9.22], "Hf7": [9.82, 0.9, 3.98], "Hf8": [9.76, 9.43, 1.29], "Hf9": [4.0, 7.22, 2.78], "Hf10": [4.37, 0.43, 7.4], "Hf11": [1.1, 4.89, 3.71], "Hf12": [6.21, 9.71, 9.57], "Hf13": [2.88, 9.16, 7.96], "Hf14": [6.88, 1.65, 9.15], "Hf15": [8.8, 4.62, 2.67], "Hf16": [0.75, 5.02, 8.54], "Hf17": [2.84, 2.95, 1.49], "Hf18": [4.22, 3.53, 9.6], "Hf19": [8.93, 1.56, 1.19], "Hf20": [5.09, 0.73, 1.25], "Hf21": [7.72, 10.66, 6.11], "Hf22": [0.79, 6.07, 0.69], "Hf23": [3.02, 6.62, 5.92], "Hf24": [1.5, 8.84, 3.81], "Hf25": [3.48, 6.77, 10.52], "Hf26": [1.32, 0.41, 6.57], "Hf27": [8.81, 7.66, 9.38], "Hf28": [3.44, 3.35, 5.3], "Hf29": [8.58, 8.11, 4.08], "Hf30": [6.67, 1.88, 3.67], "Hf31": [6.2, 4.93, 4.94], "Hf32": [9.03, 5.56, 6.01], "Hf33": [1.25, 0.03, 1.23], "Hf34": [10.7, 8.42, 6.75], "Hf35": [1.67, 1.64, 9.66], "Hf36": [5.88, 6.75, 8.15], "O37": [5.63, 9.95, 0.49], "O38": [5.1, 6.67, 1.01], "O39": [7.47, 6.11, 9.5], "O40": [10.81, 1.42, 2.28], "O41": [2.19, 3.48, 8.79], "O42": [7.95, 0.95, 5.09], "O43": [9.07, 11.05, 2.36], "O44": [10.54, 1.93, 5.62], "O45": [8.76, 2.49, 3.21], "O46": [7.03, 6.04, 6.59], "O47": [2.13, 6.72, 3.82], "O48": [0.91, 9.97, 7.49], "O49": [4.83, 2.74, 2.04], "O50": [7.5, 5.55, 1.09], "O51": [7.88, 6.13, 4.14], "O52": [3.53, 10.28, 5.97], "O53": [2.49, 0.38, 8.3], "O54": [5.38, 7.78, 9.98], "O55": [5.5, 0.1, 5.78], "O56": [1.67, 4.58, 1.75], "O57": [1.22, 2.21, 0.44], "O58": [6.34, -0.13, 8.14], "O59": [2.55, 7.16, 1.2], "O60": [5.06, 2.26, 8.2], "O61": [8.18, 8.28, 2.1], "O62": [4.12, 7.58, 7.42], "O63": [6.98, 1.55, 1.65], "O64": [10.22, 4.3, 7.11], "O65": [2.44, 3.2, 3.6], "O66": [9.73, 9.28, 8.5], "O67": [1.78, 5.71, 10.11], "O68": [10.23, 11.03, 0.0], "O69": [3.05, 0.75, 1.72], "O70": [9.72, 6.76, 7.74], "O71": [7.91, 3.78, 5.74], "O72": [10.1, 5.19, 10.02], "O73": [3.5, 1.85, 10.62], "O74": [8.49, 0.78, 7.7], "O75": [9.36, 9.54, 5.64], "O76": [4.84, 5.41, 3.28], "O77": [4.58, 10.01, 8.48], "O78": [1.73, 8.3, 5.84], "O79": [1.09, 10.66, 4.57], "O80": [3.34, 9.27, 3.18], "O81": [6.86, 3.97, 3.11], "O82": [3.91, 4.5, 0.41], "O83": [5.89, 0.49, 10.49], "O84": [5.64, 8.46, 2.71], "O85": [1.08, 9.51, 1.84], "O86": [5.39, 2.95, 4.89], "O87": [10.1, 4.61, 4.29], "O88": [6.19, 3.38, 10.49], "O89": [7.15, 8.39, 8.21], "O90": [10.33, 7.99, -0.09], "O91": [2.65, 8.36, 9.71], "O92": [4.42, 7.64, 4.81], "O93": [6.98, 9.12, 4.89], "O94": [10.78, 1.75, 8.21], "O95": [1.06, -0.29, 10.27], "O96": [4.49, 5.06, 6.08], "O97": [8.91, 12.51, 9.95], "O98": [8.02, 9.16, -0.31], "O99": [4.52, 5.47, 9.13], "O100": [-0.42, 8.39, 3.39], "O101": [1.52, 6.6, 7.56], "O102": [5.43, 0.21, 3.24], "O103": [2.0, 4.79, 5.6], "O104": [8.94, 3.34, 11.97], "O105": [10.29, 6.02, 2.15], "O106": [8.04, 3.32, 8.59], "O107": [10.03, 7.14, 5.25], "P108": [2.91, 1.73, 6.24]}}, "gap_in_hse06_ev": 5.55, "gap_in_r2scan_ev": 4.42, "levels": [{"charges": "+1/0", "above_valence_edge_in_hse06_ev": 3.94, "below_conduction_edge_in_hse06_ev": 1.61, "above_valence_edge_in_r2scan_ev": 3.18}, {"charges": "0/−1", "above_valence_edge_in_hse06_ev": 3.26, "below_conduction_edge_in_hse06_ev": 2.29, "above_valence_edge_in_r2scan_ev": 2.45}, {"charges": "+1/−1", "above_valence_edge_in_hse06_ev": 3.6, "below_conduction_edge_in_hse06_ev": 1.95, "above_valence_edge_in_r2scan_ev": 2.82}], "vertical_levels": [{"from_charge": "+1", "to_charge": "0", "above_valence_edge_in_hse06_ev": 5.06, "below_conduction_edge_in_hse06_ev": 0.49}, {"from_charge": "0", "to_charge": "+1", "above_valence_edge_in_hse06_ev": 2.94, "below_conduction_edge_in_hse06_ev": 2.61}, {"from_charge": "0", "to_charge": "−1", "above_valence_edge_in_hse06_ev": 5.16, "below_conduction_edge_in_hse06_ev": 0.39}, {"from_charge": "−1", "to_charge": "0", "above_valence_edge_in_hse06_ev": 1.85, "below_conduction_edge_in_hse06_ev": 3.7}], "u_by_charge_in_hse06_ev": {"0": -0.68}, "states_in_hse06": [{"charge": "+1", "unpaired_electrons": 0, "carriers": "on or beside the defect", "lowest_of_the_charges_tried_at_fermi_levels": "below 3.60 eV", "formation_energy_in_r2scan_ev": 3.36, "correction_included_in_hse06_ev": 0.16, "bonds_of_the_added_P": "O at 1.66, Hf at 2.52, Hf at 2.60 Å", "new_bonds_between_anions": ["O65–P108 at 1.66 Å"], "unpaired_electrons_tried_in_either_method": [0, 2], "starts": {"HSE06": 1, "r²SCAN": 19}, "largest_force_ev_per_angstrom": 0.024, "relaxed_positions_of_atoms_that_moved_over_0.15_angstrom": {"Hf1": [8.39, 4.56, 10.53], "Hf4": [5.65, 4.43, 1.77], "Hf5": [9.24, 2.76, 7.12], "Hf7": [9.54, 0.71, 4.16], "Hf8": [9.85, 9.19, 1.02], "Hf9": [4.05, 7.08, 2.9], "Hf11": [1.48, 4.51, 4.25], "Hf12": [6.06, 9.73, 9.52], "Hf13": [2.61, 9.16, 8.55], "Hf15": [8.85, 4.36, 2.59], "Hf16": [0.82, 5.36, 8.36], "Hf17": [2.57, 2.66, 1.49], "Hf18": [4.25, 3.54, 9.93], "Hf19": [9.33, 1.39, 1.13], "Hf22": [0.93, 5.41, 0.57], "Hf23": [3.02, 7.0, 6.1], "Hf24": [1.4, 8.62, 3.54], "Hf25": [3.47, 6.74, 10.72], "Hf26": [1.36, -0.04, 6.14], "Hf27": [8.71, 7.75, 9.21], "Hf28": [3.7, 3.66, 6.76], "Hf29": [8.32, 8.01, 3.8], "Hf30": [6.04, 1.73, 3.94], "Hf31": [6.28, 4.9, 5.09], "Hf33": [1.57, -0.51, 0.8], "Hf34": [10.57, 8.7, 6.58], "Hf35": [1.64, 1.91, 9.43], "O40": [11.39, 1.62, 1.1], "O41": [2.46, 3.63, 8.51], "O42": [7.7, 1.03, 4.94], "O43": [9.47, 10.95, 2.14], "O44": [10.38, 1.54, 5.87], "O45": [9.5, 2.38, 3.05], "O47": [2.27, 6.49, 4.05], "O49": [4.68, 2.58, 2.22], "O50": [7.39, 5.27, 1.23], "O53": [2.38, 1.12, 7.62], "O55": [5.51, 0.25, 5.73], "O56": [1.59, 4.43, 2.25], "O57": [1.42, 3.47, -0.07], "O59": [2.56, 6.83, 1.36], "O60": [4.88, 2.41, 8.11], "O61": [8.21, 8.15, 1.8], "O62": [3.99, 7.78, 7.73], "O63": [6.93, 1.29, 2.11], "O64": [10.39, 4.44, 6.98], "O65": [2.35, 2.68, 3.65], "O66": [9.43, 9.48, 8.15], "O67": [1.88, 5.78, 9.99], "O68": [10.54, 10.78, -0.31], "O69": [3.08, 0.57, 1.51], "O70": [9.83, 6.89, 7.61], "O71": [8.08, 3.86, 5.82], "O72": [10.21, 5.14, 9.66], "O73": [3.31, 1.82, 10.6], "O74": [8.34, 0.96, 7.69], "O75": [9.56, 10.15, 5.39], "O76": [4.98, 5.35, 3.47], "O77": [4.25, 10.29, 8.62], "O78": [1.57, 8.49, 5.59], "O79": [1.04, 10.61, 4.06], "O80": [3.36, 9.03, 3.14], "O81": [6.93, 3.67, 3.33], "O82": [3.88, 4.4, 0.66], "O84": [5.83, 8.3, 2.82], "O85": [1.12, 9.22, 1.63], "O86": [5.31, 3.16, 5.37], "O87": [10.27, 4.92, 4.15], "O88": [6.09, 3.22, 10.56], "O89": [6.92, 8.4, 8.15], "O90": [10.3, 7.86, -0.42], "O91": [2.61, 8.63, 10.41], "O92": [4.5, 7.68, 4.95], "O94": [10.49, 2.0, 8.64], "O95": [1.32, -0.18, 9.91], "O96": [4.69, 5.43, 6.51], "O97": [8.76, 12.15, 10.0], "O98": [7.98, 9.24, -0.48], "O99": [4.53, 5.44, 9.31], "O100": [-0.49, 8.04, 3.16], "O101": [1.48, 7.37, 7.81], "O102": [5.04, 0.05, 3.3], "O103": [2.11, 5.14, 6.32], "O104": [8.68, 3.03, 11.85], "O105": [9.86, 5.54, 1.18], "O106": [8.08, 3.36, 8.8], "O107": [9.65, 7.5, 5.24], "P108": [2.5, 2.09, 5.19]}}, {"charge": "0", "unpaired_electrons": 1, "carriers": "on or beside the defect", "formation_energy_in_r2scan_ev": 6.54, "bonds_of_the_added_P": "O at 1.80, Hf at 2.56, Hf at 2.62 Å", "new_bonds_between_anions": ["O65–P108 at 1.80 Å"], "atoms_with_most_spin": [{"atom": "Hf28", "spin": 0.29, "from_the_added_atom_angstrom": 2.6, "bonds": "O at 2.12, O at 2.12, O at 2.14, O at 2.17, O at 2.42, P at 2.56 Å"}, {"atom": "Hf10", "spin": 0.2, "from_the_added_atom_angstrom": 3.4, "bonds": "O at 2.04, O at 2.05, O at 2.11, O at 2.11, O at 2.12, O at 2.18 Å"}, {"atom": "P108", "spin": 0.17}], "unpaired_electrons_tried_in_either_method": [1], "starts": {"HSE06": 1, "r²SCAN": 20}, "largest_force_ev_per_angstrom": 0.02, "relaxed_positions_of_atoms_that_moved_over_0.15_angstrom": {"Hf1": [8.14, 4.45, 10.51], "Hf2": [6.4, 8.33, 0.86], "Hf4": [5.63, 4.47, 1.79], "Hf5": [9.39, 2.87, 7.18], "Hf6": [9.92, 0.12, 9.14], "Hf7": [9.6, 0.69, 4.17], "Hf8": [9.82, 9.14, 0.98], "Hf11": [1.25, 4.63, 4.09], "Hf12": [5.88, 9.79, 9.46], "Hf13": [2.49, 9.06, 8.58], "Hf15": [8.89, 4.35, 2.76], "Hf16": [0.16, 5.82, 9.1], "Hf17": [2.12, 2.14, 2.12], "Hf18": [4.39, 3.45, 9.8], "Hf20": [5.09, 0.88, 1.08], "Hf21": [7.76, 10.84, 6.05], "Hf22": [1.39, 5.0, 0.88], "Hf23": [3.05, 6.85, 5.97], "Hf24": [1.34, 8.58, 3.62], "Hf25": [3.57, 6.53, 10.69], "Hf26": [1.42, 0.09, 6.19], "Hf27": [8.4, 8.0, 9.11], "Hf28": [3.58, 3.53, 6.61], "Hf29": [8.25, 8.0, 3.76], "Hf30": [6.0, 1.77, 3.89], "Hf31": [6.27, 4.86, 5.11], "Hf32": [9.03, 5.75, 6.07], "Hf33": [1.5, -0.73, 0.83], "Hf34": [10.49, 8.77, 6.62], "Hf35": [1.82, 1.79, 9.56], "Hf36": [5.68, 6.66, 8.08], "O37": [5.48, 10.05, 0.42], "O38": [5.19, 6.7, 1.13], "O40": [11.25, 1.28, 1.44], "O41": [2.71, 3.38, 8.53], "O42": [7.7, 1.01, 4.81], "O43": [9.45, 10.88, 2.12], "O44": [10.45, 1.65, 5.84], "O45": [9.3, 2.37, 3.1], "O47": [2.22, 6.61, 3.93], "O49": [4.74, 2.61, 2.22], "O50": [7.48, 5.23, 1.31], "O52": [3.62, 10.36, 5.74], "O53": [2.41, 0.97, 7.75], "O54": [5.23, 7.76, 10.02], "O55": [5.49, 0.31, 5.61], "O56": [2.39, 4.18, 2.46], "O57": [1.57, 3.06, 0.29], "O58": [6.21, -0.13, 8.05], "O59": [2.66, 6.67, 1.36], "O60": [5.12, 2.34, 8.05], "O61": [8.19, 8.05, 1.7], "O62": [3.78, 7.65, 7.71], "O63": [7.0, 1.37, 1.85], "O64": [10.29, 4.74, 7.44], "O65": [1.15, 2.54, 3.91], "O66": [9.23, 9.69, 8.05], "O67": [1.85, 5.57, 10.1], "O68": [10.54, 10.63, -0.38], "O69": [3.03, 0.44, 1.48], "O70": [9.5, 7.11, 7.64], "O71": [8.08, 3.89, 5.96], "O72": [10.12, 5.03, 10.38], "O73": [3.64, 1.69, 10.53], "O74": [8.38, 1.08, 7.62], "O75": [9.58, 10.24, 5.36], "O76": [5.01, 5.41, 3.47], "O77": [4.18, 10.22, 8.51], "O78": [1.52, 8.28, 5.71], "O79": [1.06, 10.53, 4.15], "O80": [3.3, 9.06, 3.1], "O81": [6.92, 3.67, 3.38], "O82": [4.08, 4.64, 0.41], "O84": [5.83, 8.41, 2.81], "O85": [1.07, 8.96, 1.61], "O86": [5.31, 3.11, 5.35], "O87": [10.1, 4.85, 4.53], "O88": [6.29, 3.23, 10.52], "O89": [6.69, 8.46, 8.07], "O90": [10.19, 7.88, -0.77], "O91": [2.61, 8.5, 10.46], "O93": [7.06, 9.26, 4.88], "O94": [10.64, 2.03, 8.67], "O95": [1.32, -0.24, 10.0], "O96": [4.65, 5.38, 6.48], "O97": [8.83, 12.24, 9.99], "O98": [7.85, 9.36, -0.45], "O100": [-0.58, 8.09, 3.19], "O101": [1.14, 7.5, 8.17], "O102": [5.13, 0.08, 3.14], "O103": [2.17, 4.96, 5.95], "O104": [8.91, 3.17, 11.95], "O105": [10.7, 5.37, 2.15], "O106": [8.13, 3.38, 8.78], "O107": [9.55, 7.57, 5.26], "P108": [2.6, 1.99, 4.81]}}, {"charge": "−1", "unpaired_electrons": 0, "lowest_of_the_charges_tried_at_fermi_levels": "above 3.60 eV", "formation_energy_in_r2scan_ev": 9.0, "correction_included_in_hse06_ev": 0.02, "bonds_of_the_added_P": "Hf at 2.52, Hf at 2.60, Hf at 2.79, Hf at 2.84 Å", "unpaired_electrons_tried_in_either_method": [0], "starts": {"HSE06": 1, "r²SCAN": 13}, "largest_force_ev_per_angstrom": 0.029, "relaxed_positions_of_atoms_that_moved_over_0.15_angstrom": {"Hf1": [8.16, 4.45, 10.55], "Hf2": [6.4, 8.36, 0.9], "Hf4": [5.71, 4.49, 1.85], "Hf5": [9.36, 2.88, 7.2], "Hf6": [9.91, 0.12, 9.13], "Hf7": [9.5, 0.57, 4.18], "Hf8": [9.84, 9.09, 0.99], "Hf9": [4.08, 7.14, 2.92], "Hf11": [1.32, 4.55, 4.15], "Hf12": [5.87, 9.82, 9.52], "Hf13": [2.46, 9.08, 8.58], "Hf15": [9.14, 4.24, 2.78], "Hf16": [0.17, 5.81, 9.13], "Hf17": [1.84, 2.19, 2.15], "Hf18": [4.38, 3.48, 9.86], "Hf19": [8.85, 1.37, 1.23], "Hf20": [4.98, 0.91, 1.13], "Hf22": [1.36, 5.09, 0.95], "Hf23": [3.07, 6.87, 6.0], "Hf24": [1.35, 8.56, 3.65], "Hf25": [3.59, 6.56, 10.73], "Hf26": [1.41, 0.29, 6.13], "Hf27": [8.39, 8.0, 9.13], "Hf28": [3.61, 3.58, 6.65], "Hf29": [8.24, 8.0, 3.78], "Hf30": [5.97, 1.8, 3.92], "Hf31": [6.32, 4.88, 5.13], "Hf32": [9.04, 5.79, 6.1], "Hf33": [1.47, -0.73, 0.82], "Hf34": [10.49, 8.79, 6.64], "Hf35": [1.79, 1.86, 9.6], "Hf36": [5.69, 6.67, 8.11], "O37": [5.44, 10.07, 0.46], "O38": [5.22, 6.73, 1.17], "O40": [11.1, 1.19, 1.37], "O41": [2.7, 3.44, 8.59], "O42": [7.63, 0.94, 4.86], "O43": [9.39, 10.81, 2.09], "O44": [10.37, 1.68, 5.78], "O45": [9.05, 2.18, 3.12], "O47": [2.26, 6.6, 3.97], "O48": [0.92, 10.15, 7.47], "O49": [4.82, 2.66, 2.27], "O50": [7.55, 5.2, 1.32], "O52": [3.56, 10.38, 5.77], "O53": [2.43, 1.09, 7.73], "O54": [5.23, 7.79, 10.06], "O55": [5.46, 0.27, 5.7], "O56": [2.4, 4.21, 2.45], "O57": [1.5, 3.11, 0.29], "O59": [2.69, 6.72, 1.4], "O60": [5.05, 2.33, 8.04], "O61": [8.19, 8.03, 1.71], "O62": [3.77, 7.67, 7.74], "O63": [6.91, 1.3, 1.85], "O64": [10.29, 4.74, 7.47], "O65": [0.36, 2.98, 3.2], "O66": [9.2, 9.7, 8.04], "O68": [10.57, 10.5, -0.47], "O69": [2.91, 0.5, 1.54], "O70": [9.52, 7.13, 7.67], "O71": [8.11, 3.92, 5.97], "O72": [10.12, 5.01, 10.36], "O73": [3.6, 1.72, 10.57], "O74": [8.35, 1.09, 7.62], "O75": [9.54, 10.23, 5.39], "O76": [5.05, 5.43, 3.51], "O77": [4.17, 10.22, 8.54], "O78": [1.5, 8.22, 5.73], "O79": [1.04, 10.52, 4.2], "O80": [3.3, 9.06, 3.15], "O81": [6.97, 3.68, 3.42], "O82": [4.15, 4.68, 0.45], "O84": [5.85, 8.45, 2.85], "O85": [1.08, 8.96, 1.64], "O86": [5.37, 3.14, 5.44], "O87": [10.17, 4.99, 4.61], "O88": [6.29, 3.22, 10.51], "O89": [6.68, 8.48, 8.1], "O90": [10.16, 7.83, -0.74], "O91": [2.61, 8.53, 10.46], "O92": [4.5, 7.72, 4.96], "O94": [10.63, 2.03, 8.65], "O95": [1.33, -0.21, 9.98], "O96": [4.66, 5.39, 6.52], "O97": [8.8, 12.17, 9.99], "O98": [7.84, 9.37, -0.43], "O100": [-0.58, 8.12, 3.24], "O101": [1.12, 7.55, 8.23], "O102": [5.03, 0.12, 3.21], "O103": [2.2, 4.99, 6.04], "O104": [8.94, 3.1, 11.94], "O105": [10.66, 5.66, 2.09], "O106": [8.11, 3.37, 8.79], "O107": [9.51, 7.62, 5.31], "P108": [2.67, 2.14, 4.81]}}]}